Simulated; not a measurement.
{"formula": "Cs2NaRuF6", "space_group": "Fm-3m", "property": "effective masses", "method": {"name": "r²SCAN without spin–orbit coupling or phonons, as the bare bands' conductivity masses, averaged over each edge's carriers at 300 K", "program": "The DFT code and BoltzTraP2 26.3.1"}, "notes": ["The distance to the next band is the least at one k-point, among the states within 0.1 eV of the edge.", "The masses are averaged over magnetic domains.", "The moments are held in their order, which a real crystal may have lost at 300 K. Another order, even of nearly the same energy, can halve or double a heavy mass.", "Values are capped at 50 mₑ. A heavier mass is only rough, and the interpolation's noise can make it far too light.", "The remaining notes are on the crystal's structure and ground state.", "r²SCAN can choose the wrong magnetic order, or give one to a crystal that really has none."], "caution": "Some of these results are doubtful; see the notes after them.", "values": {"electron_mass_mₑ": "over 50", "electron_density_of_states_mass_mₑ": 32, "effective_density_of_conduction_states_at_300_K_per_cm3": 4.5e+21, "distance_to_the_next_conduction_band_of_its_spin_eV": 1.35, "hole_mass_mₑ": 30, "hole_density_of_states_mass_mₑ": 17, "effective_density_of_valence_states_at_300_K_per_cm3": 1.7e+21, "distance_to_the_next_valence_band_of_its_spin_eV": 0.0}, "structure": {"cell": {"a": 8.752}, "sites": [["Cs", "8c", 0.25, 0.25, 0.25], ["Na", "4a", 0, 0, 0], ["Ru", "4b", 0.5, 0.5, 0.5], ["F", "24e", 0.2693, 0, 0]], "relaxed_in": "r²SCAN", "starting_structure": "a calculated one from the Materials Project"}, "ground_state": {"method": "r²SCAN", "program": "dft", "energy_above_hull_meV_per_atom": 0, "magnetic_order": "antiferromagnetic", "kind_of_order_is_decided_in_this_method": false}, "notes_on_the_results": {"notes": ["Electrons: 1100 mₑ in all directions. Their density-of-states mass, with all bands and valleys, is 31.8 mₑ. At the edge's own wavevector, the next band of its spin lies 1.43 eV higher. Among the states within 0.1 eV of the edge, that vertical distance falls to about 1.35 eV.", "The gap of these bands, 0.86 eV, is well under HSE06's, 2.72, so their edges may be other states than the real ones, or have other shapes.", "The magnetic cell is twice as large as the crystal's primitive cell. That folds the bands, so the next band can be the same one, brought from another wavevector.", "The interpolation failed our checks on a uniform k-mesh of 150 points, so these masses are from one of 500, with any finer points near the band edges.", "The remaining notes are on the crystal's structure and ground state.", "The magnetic order is undecided, since the lowest states are too close to rank with confidence.", "The gap depends on the order: in r²SCAN and on the same k-points, another state, with a net moment of 1.0 μB per formula unit, has a gap that is 0.07 eV narrower.", "A distortion to a lower symmetry strains the crystal by up to 0.9% and shifts atoms by up to 0.03 Å, which is averaged out in the structure that is given.", "Without a U, the gap in r²SCAN of a compound with moments on an open d shell can be several times too narrow.", "The ground state leaves out spin–orbit coupling, which is strong on Ru, and can change or remove the moments, and with them the order and any gap."], "on_the_method": {"known_error": "We have no test on magnets or on bands as narrow as its electrons' and holes', whose masses depend strongly on the functional, and whose real carriers often hop as small polarons."}}, "run_times": {"this_property": ["r²SCAN single point with band energies, 10 runs (20 atoms, 108 k-points, spin-polarised): from 9 s (bands at 1 k-point) to 78 s (bands at 320 k-points) on 16 vCPUs (AMD EPYC), summing to 6.8 min.", "BoltzTraP2, band interpolation and Boltzmann transport, 2 runs (20 atoms, 10 bands): 5 s (46 irreducible k-points) and 5 s (182 irreducible k-points) on 4 vCPUs (AMD EPYC).", "Together these used 1.8 vCPU-hours."]}}